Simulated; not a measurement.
{"formula": "AgTiF5", "space_group": "C2/c", "property": "band gap", "method": {"name": "HSE06, without phonons or spin–orbit coupling, but for the values that name the coupling", "program": "dft", "known_error": "In our tests on nine compounds of Cu with an early transition metal, HSE06 was usually too wide, by 0.3 eV on average, and in two such oxides of Ag it was within 0.25."}, "notes": ["Coordinates of k are in the reciprocal axes of the conventional cell."], "values": {"band_gap_eV": 3.41, "gap_type": "direct", "valence_top_at": "zone-boundary point k = (0.5, 0.5, 0)", "conduction_bottom_at": "zone-boundary point k = (0.5, 0.5, 0)", "least_direct_gap_eV": 3.41, "band_gap_with_spin_orbit_eV": 3.36}, "structure": {"cell": {"a": 7.769, "b": 8.137, "c": 7.632, "beta": 118.66}, "sites": [["Ag", "4a", 0, 0, 0], ["Ti", "4b", 0, 0.5, 0], ["F", "4e", 0, 0.448, 0.25], ["F", "8f", 0.0355, 0.2823, 0.9668], ["F", "8f", 0.2299, 0.0298, 0.362]], "relaxed_in": "r²SCAN", "starting_structure": "a guess, made by putting other elements into another crystal's structure, and relaxing or resizing it with learned potentials"}, "ground_state": {"method": "r²SCAN", "program": "dft", "energy_above_hull_meV_per_atom": 3, "band_gap_eV": 1.91, "magnetic_order": "none"}, "notes_on_the_results": {"notes": ["The gap with spin–orbit coupling is HSE06's, less the 0.05 eV that the coupling takes from the gap in r²SCAN on this structure."]}, "run_times": {"this_property": ["HSE06 single point with band energies (14 atoms, 45 k-points, bands at 5 k-points): 25 s on 16 vCPUs (AMD EPYC).", "r²SCAN+SOC single point with band energies (14 atoms, 45 k-points, with a search for the band edges over many further k-points): 12 s on 16 vCPUs (AMD EPYC).", "Together these used 9.9 vCPU-minutes.", "Of these, the runs added for a study of the band edges with spin–orbit coupling (methods run: r²SCAN+SOC) used 3.2 vCPU-minutes.", "A calculation may also rest on runs that weren't added for it."]}}